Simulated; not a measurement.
{"film": "amorphous In–Ga–Zn oxide (In:Ga:Zn = 4:2:3)", "defect": "one added H", "method": "Plane-wave PAW DFT in VASP 6.6.1, with the potentials In_d, Ga_d_GW, Zn, O and H, at 450 eV, in a periodic amorphous cell of about 72 metal atoms, made self-consistent at the one k-point (¼, ¼, ¼). Each run begins with a rough one in PBEsol, which in a charged cell gives a BRMIX warning, as it starts from neutral atoms. Every run is a single point at a structure that r²SCAN relaxed in our DFT code, in a cell that a learned potential had quenched. A defect's structure is a minimum from a search about one site. It needn't be the lowest there, nor its charge the stable one. The cell has one defect for about 100 O, and a uniform background cancels any charge. Its O are matched to the perfect film's by the least movement, which also names any vacant site, and a distance from the defect is from the nearest of that site and its H. r²SCAN and LAK are meta-GGAs, and HSE06 is a screened hybrid. A shift is a core electron's binding energy, as XPS sees it, less its element's mean in the perfect cell. An initial-state shift has no hole, and is that of the depth of r²SCAN's 1s level, for the metals too. A shift with the hole comes from the cost in total energy of taking an electron from one atom's O 1s, In 3d, Ga 2p or Zn 2p shell and out of the cell, while the valence electrons relax, without spin, and the atoms and the other core electrons are held. That cost less the 1s level's depth is set against its mean over eight O, or two atoms of that metal, drawn at random from the perfect cell, and the difference is added to the initial-state shift. A defect's cell is aligned with the perfect one on the levels of the half of the atoms that lie furthest from the defect. The atoms described are any hydroxyl's O, the nearest metal to any H on metal and, where electrons are trapped, the nearby metal or pair of metals whose spheres gain most s electrons in r²SCAN. Beside an H, those must also match the metals that hold the electrons in our DFT code. If that leaves no O or no metal, the most changed one is added, which is that within 4 Å whose 1s level the defect moves most, up or down. In, Ga and Zn count as bonded to O within 2.65, 2.35 and 2.5 Å, and to H within 2.45, 2.2 and 2.25, and H to O within 1.3.", "film's_making": "The film is modelled by 6 cubic, periodic and stoichiometric cells of 168 atoms, with no surface and no hydrogen of their own. A learned potential cooled each from a melt, at 10 K/ps from 1,900 to 700 K, at no pressure. 2 more of this film's cells were dropped for beginning to crystallise. r²SCAN relaxed the cells to zero pressure, though a cube keeps a shear stress of about 1 GPa, and aged them: it put a vacancy (neutral, and +2) or a proton at each O, or a hydride beside each metal atom, relaxed, undid that and relaxed again, and kept any form that was over 0.04 eV lower with no O–O or metal–metal bond. A wider search can still find lower ones. A sputtered or ALD film isn't made so, and its structure may differ.", "known_errors": "An initial-state shift can have the wrong sign beside a defect: in our first 450 or so defects, r²SCAN's hole added 0.4 to 1.0 eV at a hydroxyl, and took 0.3 to 1.0 eV from a metal with trapped electrons, 0.2 ± 0.1 from a hydride's metal and 0.1 ± 0.2 from an O beside a vacancy. Beside a charged defect that was alone, with no free carriers, the shifts would be roughly 0.2 eV higher for each positive charge and lower for each negative one, which can be 100% of them, and that isn't added. The few drawn atoms leave the zero of the shifts with a hole unsure by about 0.04 eV, or 8% of a shift of 0.5 eV. In five defects' cells, a cutoff of 600 eV or four k-points moved r²SCAN's shifts by at most 0.01 eV, or 2% of their mean size. Between gases, such shifts were within about 5% of those of PySCF with all electrons, though each metal had only two or three gases. No larger cell was tried, and no second code has repeated a film.", "lab_check": "Against hydroxyls' measured O 1s shifts in eight crystalline hydroxides and oxyhydroxides, r²SCAN's were 14% (0.16 eV) off on average, mostly too small, which passes our bar of 25%. LAK's and HSE06's were 12% off. In amorphous InGaZnO₄, ZnGa₂O₄ and ZnAl₂O₄, seven separations of O 1s from a metal's line, less the same in that metal's own oxide, were 92% (0.23 eV) off in r²SCAN, which misses that bar, though the sources themselves scatter by 0.1 to 0.3 eV. The shifts of metal–metal bonds in GaSe and InSe had the right sign and were 33% too small, but are too few for a test. No shift at a vacancy or a hydride was checked.", "series": "XPS shifts: added H atoms in amorphous In–Ga–Zn oxide (In:Ga:Zn = 4:2:3)", "cell": {"name": "cell 3, site 123", "atoms_with_no_defect": "In32 Ga16 Zn24 O96", "side_Å": 13.0, "film's_density_g/cm³": 6.04}, "charge": "−1", "hydrogen_is": "H on metal", "atoms_within_4_Å_of_the_defect_or_described_below,_by_their_numbers_in_this_cell,_xyz_in_Å": "H 168: 0.00 0.00 0.00; In 1: 0.11 0.38 1.70; In 27: 2.13 -0.47 -0.94; O 129: 0.79 0.92 -2.05; O 150: 2.50 0.94 0.54; O 123: -0.64 -1.63 2.18; O 128: 0.96 -1.79 -2.03; O 86: -2.09 1.00 1.86; In 18: -1.05 1.93 -2.24; O 74: 2.08 -2.43 0.41; Zn 63: 1.23 -2.29 2.11; O 101: 1.86 -0.45 2.78; O 118: -3.01 -1.75 0.33; O 82: 0.13 2.12 2.85; Zn 56: -1.73 -2.91 1.14; O 137: -1.62 3.17 -0.67; In 16: 0.35 -0.70 -3.66; O 116: -1.39 0.40 -3.59; Ga 36: 2.91 2.55 -0.37; In 29: 0.67 -3.65 -1.21; In 5: -3.14 2.35 0.47", "about_this_form": ["The perfect film here is a lower form of the cell, to which the search for this defect led, though the drawn atoms are the first form's.", "This form came from a search for H on metal, which usually isn't the lowest at this charge: in r²SCAN a hydroxyl beside a metal–metal bond is often lower."], "atoms": [{"line": "O 1s of atom 150", "is": "the most changed O within 4 Å", "neighbours_(and_how_many_O_each_metal_has)": "Ga at 1.89 Å (5 O), In at 2.08 Å (6 O), In at 2.12 Å (6 O)", "from_the_defect_Å": 2.73, "in_the_perfect_film": "Ga at 2.00 Å (5 O), In at 2.13 Å (6 O), In at 2.26 Å (6 O), In at 2.34 Å (5 O)", "moved_from_there_Å": 0.37, "initial-state_shift_in_r²SCAN_eV": -0.15, "of_which_the_change_from_the_perfect_film_eV": -0.69, "shift_with_the_hole_eV": {"r²SCAN": -0.29, "LAK": -0.31, "HSE06": -0.3}}, {"line": "In 3d of atom 1", "is": "the nearest metal to an H on metal", "neighbours": "O at 2.09, 2.19, 2.22 and 2.29 Å; H at 1.74 Å; nearest metal Zn at 2.92 Å", "from_the_defect_Å": 1.74, "in_the_perfect_film": "O at 2.05, 2.12, 2.14, 2.28 and 2.34 Å; nearest metal Zn at 2.95 Å", "moved_from_there_Å": 0.31, "initial-state_shift_in_r²SCAN_eV": -0.09, "of_which_the_change_from_the_perfect_film_eV": -0.66, "shift_with_the_hole_eV": {"r²SCAN": -0.25, "LAK": -0.26, "HSE06": -0.27}}], "other_atoms_within_4_Å": {"columns": "the atom (and its neighbours), its distance from the defect in Å, its initial-state shift in r²SCAN, and the change in that from the perfect film, in eV", "rows": ["In 27 (6 O and 1 H, was 6 O) 2.38 0.05 -0.13", "O 129 (In3Ga) 2.38 -0.50 0.01", "O 123 (InZn3) 2.79 -0.32 -0.46", "O 128 (In3) 2.87 -0.35 -0.09", "O 86 (In3Ga) 2.97 -0.01 -0.27", "In 18 (5 O) 3.14 0.58 0.10", "O 74 (In2GaZn) 3.22 -0.18 -0.04", "Zn 63 (4 O) 3.35 -0.29 -0.10", "O 101 (In2Zn2) 3.38 -0.23 -0.17", "O 118 (In2Zn) 3.50 -0.11 -0.06", "O 82 (InGaZn) 3.55 -0.10 -0.15", "Zn 56 (4 O) 3.57 -0.35 -0.22", "O 137 (In3) 3.62 0.40 0.04", "In 16 (5 O) 3.74 -0.54 -0.07", "O 116 (In3) 3.87 -0.20 0.03", "Ga 36 (5 O) 3.88 -0.22 -0.28", "In 29 (5 O) 3.90 -0.10 -0.02", "In 5 (5 O) 3.95 0.21 -0.04"]}, "initial-state_shifts_in_r²SCAN_of_the_cell's_96_O": {"mean_change_from_the_perfect_film_of_the_11_within_4_Å_eV": -0.17, "greatest_eV": {"here": 0.92, "at_the_same_sites_in_the_perfect_film": 0.92}, "number_over_+0.8_eV": {"here": 1, "at_the_same_sites_in_the_perfect_film": 1}}, "rough_addition_to_the_shifts_beside_the_defect_if_it_were_alone,_with_no_background_or_free_carriers,_as_a_point_charge_in_the_film's_calculated_static_permittivity_eV": -0.2, "mean_seconds_for_one_hole_on_16_vCPUs,_with_the_last_two_starting_from_r²SCAN's_orbitals": {"the start in PBEsol": 268, "r²SCAN": 388, "LAK": 520, "HSE06": 2644}, "run_times": ["r²SCAN ground state, with core levels and field gradients, in VASP, 2 runs (168 to 169 atoms): 645 to 749 s each on 16 vCPUs (AMD EPYC, Intel Xeon).", "single points with a core hole in r²SCAN, then LAK, then HSE06, in VASP, 2 runs (169 atoms): 3,593 to 4,054 s each on 16 vCPUs (AMD EPYC).", "LAK ground state, with core levels and field gradients, in VASP (169 atoms): 564 s on 16 vCPUs (AMD EPYC).", "HSE06 ground state, with core levels and field gradients, in VASP (169 atoms): 4,254 s on 16 vCPUs (AMD EPYC)."]}